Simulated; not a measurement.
{"formula": "C10H10O2S2", "space_group": "P2_1", "property": "orbital make-up of the electronic states", "method": {"name": "r²SCAN+rVV10, with Löwdin's projections of the states", "program": "our DFT code", "known_error": "In our tests on 61 crystals, our DFT code and VASP agreed within 0.05 eV on a centre and 1 point on a share nine times in ten, but another choice of orbitals often changes a share by 10 to 60% of itself, and typically moves a centre by 0.1 eV, or by 0.3 for an early metal's d and 0.7 for a metal's p."}, "notes": ["Our DFT code projects the states on free atoms' orbitals, made orthogonal by Löwdin's method, and our own script averages over energy, so counts and shares are approximate.", "A shell's centre is the mean energy of the middle 80% of its filled states, over all its element's atoms, and its marks are the means around their 10% and 90% points. Its count includes its share of the bonds, so a formally empty shell has one too.", "What a shell has below the lowest energy that is counted, as in the 2s bands of N, O and F, is left out, so its count can be short.", "Energies are from the valence-band top, and states are counted down to −12 eV. A shell may have gaps between its marks, so its centre is a mean and needn't be a level. Weight in a distant band can pull a mark far out, and the centre too.", "The shares of the highest filled and the lowest empty state are means over any states that are degenerate with them. Those within 0.3 eV can differ, since a flatter band nearby can outweigh that state.", "The rest of the states lies in shells that aren't named, such as most elements' outer s, or in no orbital, as between the atoms.", "The remaining notes are on the crystal's structure and ground state.", "In a crystal of molecules, the gap in r²SCAN+rVV10 was typically 35 to 45% narrower than by G₀W₀ in our tests."], "structure": {"cell": {"a": 5.843, "b": 9.802, "c": 8.36, "beta": 97.78}, "sites": [["C", "2a", 0.0147, 0, 0.1832], ["C", "2a", 0.0228, 0.4398, 0.9697], ["C", "2a", 0.1296, 0.8432, 0.9852], ["C", "2a", 0.1082, 0.1364, 0.6898], ["C", "2a", 0.2064, 0.9668, 0.2923], ["C", "2a", 0.321, 0.8086, 0.0957], ["C", "2a", 0.3219, 0.2164, 0.7377], ["C", "2a", 0.3641, 0.87, 0.2498], ["C", "2a", 0.4292, 0.3151, 0.6587], ["C", "2a", 0.4583, 0.799, 0.6529], ["H", "2a", -0.0232, 0.1642, 0.7653], ["H", "2a", 0.037, 0.1547, 0.5652], ["H", "2a", 0.0964, 0.7958, 0.8673], ["H", "2a", 0.1083, 0.5732, 0.7815], ["H", "2a", 0.1399, 0.0274, 0.7079], ["H", "2a", 0.1731, 0.468, 0.054], ["H", "2a", 0.2338, 0.0154, 0.4095], ["H", "2a", 0.2839, 0.8252, 0.5979], ["H", "2a", 0.4818, 0.6888, 0.6567], ["H", "2a", 0.5038, 0.3442, 0.227], ["O", "2a", 0.1139, 0.3167, 0.4008], ["O", "2a", 0.3684, 0.518, 0.4584], ["S", "2a", 0.3395, 0.3714, 0.4611], ["S", "2a", 0.4696, 0.1875, 0.9289]], "relaxed_in": "r²SCAN+rVV10", "starting_structure": "a measured one from the Crystallography Open Database"}, "values": {"filled_shells": {"C 2p": {"electrons_per_atom": 2.9, "centre_eV": -4.73, "lower_mark_eV": -8.8, "upper_mark_eV": -1.1}, "H 1s": {"electrons_per_atom": 0.7, "centre_eV": -5.44, "lower_mark_eV": -9.1, "upper_mark_eV": -3.0}, "O 2p": {"electrons_per_atom": 4.8, "centre_eV": -3.49, "lower_mark_eV": -7.0, "upper_mark_eV": -1.8}, "S 3p": {"electrons_per_atom": 2.7, "centre_eV": -4.49, "lower_mark_eV": -8.4, "upper_mark_eV": -0.9}}, "shares_within_0.3_eV_of_the_valence_band_top_percent": {"C 2p": 81, "S 3p": 15, "H 1s": 2, "O 2p": 1, "the rest": 1}, "shares_within_0.3_eV_of_the_conduction_band_bottom_percent": {"C 2p": 77, "S 3p": 10, "H 1s": 5, "O 2p": 1, "the rest": 7}, "shares_of_the_highest_filled_state_percent": {"C 2p": 69, "S 3p": 28, "O 2p": 1, "H 1s": 1, "the rest": 1}, "shares_of_the_lowest_empty_state_percent": {"C 2p": 77, "S 3p": 9, "H 1s": 6, "O 2p": 1, "the rest": 7}}, "ground_state": {"method": "r²SCAN+rVV10", "program": "our DFT code", "energy_above_hull_meV_per_atom": 179, "magnetic_order": "none"}, "notes_on_the_results": {"notes": ["The remaining notes are on the crystal's structure and ground state.", "Its volume ends 8% smaller and its cell's b ends 6% shorter than in the measured structure from which it began. The calculation leaves out thermal and zero-point expansion."]}, "run_times": {"this_property": ["Our DFT code, r²SCAN+rVV10 single point with density of states (48 atoms, 45 k-points, 420-point k-mesh for the density of states): 2.8 min on 16 vCPUs (Intel Xeon)."]}}